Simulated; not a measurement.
{"material": "amorphous SiO₂/largely crystalline HfO₂ with an oxide layer of 75% Te and 25% Sr", "family": "dipole layers between amorphous silica and largely crystalline hafnia", "design": {"dopant": "Sr", "codopant": "Te", "share": 75}, "added_cations_1e14_per_cm2": {"Sr": 1.81, "Te": 5.44}, "method": "Learned potentials made this structure. NEP89 quenched the two films, and PET-MAD relaxed them, and then, with every mass set to 25 u, melted the middle of the stack at 5000 K, held it at 3200 K for 4.5 ps, cooled it to 1400 K in 9 ps and then to 100 K, and relaxed it. r²SCAN at 500 eV (PAW, Γ point, dipole correction) then relaxed it for up to 12 steps, towards 0.12 eV/Å. Atoms tagged 0 stayed where the potentials put them, and those tagged 2 moved as one body. The undoped stacks' and crystalline oxides' values were calculated beforehand in the DFT code, with the same PAW files. A threshold shift is the vacuum step of a blank, which is the same stack with a layer of HfO₂, less this stack's.", "check_against_measurements": "This method missed its check: for six elements, differences between mean shifts were 0.32 V off, where 0.25 was allowed and predicting no change gives 0.44. That supports a large change's direction, and not its size. The other quantities are unchecked. Measured with Sr alone, in other stacks: the most negative of five caps of unknown dose (Kirsch et al., Applied Physics Letters, 2008), whose shifts were 0.25 to 0.6 V in size (Sivasubramani et al., VLSI Symposium 2007). No measured shift was compared for Te.", "limits": "There is no silicon channel, gate metal or fixed charge, and the layer was put at the interface by hand. The potentials have no explicit long-range electrostatics. PET-MAD's energies favour large dipoles more than r²SCAN's do, so it probably exaggerates differences between layers. The slab's free faces can set its gap. The melt's height is fixed by an assumed volume for each oxide, which the added thickness mostly repeats.", "note": "This is one small glass. Its step scatters from glass to glass by 0.6 to 1.2 V, depending on the layer, so only the mean of many is a prediction. A state's shares are as the DFT code divides it among the atoms, and another division would give other shares.", "zero_of_the_shifts": "The blank only adds HfO₂ to HfO₂, which should shift nothing, yet its vacuum step lies 0.26 ± 0.05 V from that of the stack with no layer, for an unknown cause. So the zero of these shifts is unsure by about that much, and those from the blank were mostly more negative than the measured ones.", "threshold_shift_of_all_cells_V": {"mean": -0.873, "standard_error": 0.079, "cells": 127, "mean_from_the_stack_with_no_layer": -0.61}, "r2SCAN": {"vacuum_step_hafnia_less_silica_eV": -0.066, "slab_gap_eV": 3.23, "highest_filled_state_shares": {"O": 0.95, "Si": 0.0, "Hf": 0.04, "Te": 0.0, "Sr": 0.0}, "lowest_empty_state_shares": {"O": 0.43, "Si": 0.0, "Hf": 0.05, "Te": 0.51, "Sr": 0.01}, "threshold_shift_V": -0.818, "largest_force_left_eV_per_angstrom": 0.121, "dopants": {"Sr": {"effective_coordination_number": 4.58, "oxygen_bond_angstrom": 2.464, "share_of_its_oxygens_on_Si": 0.44, "share_of_its_oxygens_on_Hf": 0.22}, "Te": {"effective_coordination_number": 3.12, "oxygen_bond_angstrom": 1.891, "share_of_its_oxygens_on_Si": 0.0, "share_of_its_oxygens_on_Hf": 0.84}}, "Si_O_Si_bridges": 47, "oxygens_on_one_Si": 2, "O_O_bonds": 0}, "structure_from_the_learned_potentials": {"cell_angstrom": [10.5, 10.5, 30.0], "elements": "O Si O O O O Si O O O Si O O Si O O Si Si Si O O Si O O O Si Si O Si O O O Si O O Si Si O O Si O Si O Si O O O O Si Si O O Si O O Si O O Si O O O O O O O Si O O O Si O O O Hf O O O O O Hf O O Hf O O Hf O O O Hf O O O Hf O O O Hf O Hf O O O O O O O O O O O Hf O O Hf Hf Hf O O Hf O O Hf Hf Hf Hf Hf Hf Hf O O O Hf Hf Hf O O O O O O Hf O Te O O Te Sr Te O Te O O Te O O O O O O O O Te Sr O", "tags": "0100100010110011011101001011001101001001100010000001001000010111011011111122122211121122122121122121112221121222221121222221212221111111211112121111111111111111111111", "positions_angstrom": [[7.891, 5.193, 6.484], [9.37, 1.726, 10.546], [6.822, 0.282, 8.213], [1.609, 0.13, 8.164], [1.794, 1.644, 10.457], [0.536, 1.276, 6.042], [8.693, 3.921, 7.148], [8.406, 7.182, 8.185], [5.533, 9.01, 12.164], [0.491, 7.145, 8.077], [8.892, 4.576, 10.274], [7.839, 1.707, 10.031], [2.058, 3.404, 5.534], [9.74, 7.282, 9.123], [9.627, 6.06, 10.273], [7.042, 8.86, 10.038], [4.563, 2.6, 8.422], [4.274, 9.082, 11.061], [3.144, 5.287, 11.641], [7.383, 4.566, 10.9], [5.439, 8.671, 7.917], [2.0, 8.089, 12.832], [3.94, 5.146, 5.395], [1.858, 6.798, 5.804], [2.932, 5.545, 10.051], [4.308, 0.776, 6.093], [6.108, 5.561, 10.974], [2.953, 9.15, 11.963], [6.03, 9.64, 9.067], [7.02, 7.79, 6.011], [8.354, 8.876, 12.252], [3.559, 1.381, 12.404], [7.302, 1.797, 8.479], [9.84, 8.664, 9.978], [4.41, 7.724, 5.649], [0.564, 7.515, 6.481], [9.753, 9.269, 11.479], [9.622, 7.086, 5.853], [4.414, 2.258, 5.345], [3.077, 2.336, 11.252], [9.756, 0.435, 11.535], [1.221, 1.483, 8.966], [6.127, 2.892, 8.52], [3.434, 6.524, 6.131], [4.788, 5.272, 11.905], [3.928, 3.719, 7.468], [5.436, 10.142, 5.736], [4.317, 1.161, 7.685], [8.194, 6.815, 6.604], [3.628, 3.622, 5.879], [8.135, 2.38, 7.195], [9.96, 9.963, 15.722], [0.884, 2.815, 6.463], [3.536, 6.479, 7.741], [10.125, 1.408, 9.162], [1.424, 10.497, 6.542], [8.848, 4.271, 8.708], [2.868, 0.084, 5.806], [5.616, 8.594, 6.3], [9.641, 3.294, 11.017], [0.703, 9.109, 6.223], [6.819, 6.831, 11.704], [2.591, 3.799, 11.915], [4.804, 10.204, 10.009], [10.112, 3.799, 6.374], [4.036, 2.674, 9.951], [4.029, 6.416, 9.249], [1.507, 2.741, 7.979], [5.534, 5.798, 9.465], [0.487, 8.655, 12.342], [6.955, 8.415, 11.587], [4.112, 7.784, 10.128], [6.707, 0.864, 21.008], [7.923, 4.07, 14.579], [10.173, 0.643, 23.126], [8.426, 10.027, 22.839], [10.092, 1.204, 21.06], [6.674, 9.705, 24.651], [8.424, 7.303, 22.647], [8.421, 2.054, 22.639], [8.479, 7.242, 20.513], [6.433, 1.168, 14.509], [7.392, 9.617, 17.267], [4.923, 8.557, 24.228], [10.272, 6.382, 21.017], [6.83, 8.641, 20.494], [1.422, 8.559, 24.232], [1.422, 4.78, 22.841], [10.146, 3.883, 16.336], [4.922, 10.028, 22.836], [8.422, 3.304, 24.225], [8.724, 3.802, 19.432], [8.423, 4.778, 22.839], [3.45, 5.868, 20.969], [6.85, 10.168, 19.162], [3.174, 2.012, 24.595], [3.177, 7.263, 24.604], [5.164, 0.76, 19.054], [6.673, 5.892, 23.13], [3.333, 0.775, 20.942], [3.445, 10.006, 19.175], [5.124, 7.611, 15.143], [4.92, 4.78, 22.84], [6.67, 7.264, 24.599], [6.672, 2.012, 24.593], [2.506, 1.094, 15.468], [2.382, 6.528, 12.441], [4.919, 7.304, 22.644], [5.141, 8.759, 18.651], [4.92, 2.054, 22.639], [10.169, 2.011, 24.598], [1.422, 10.029, 22.838], [3.172, 0.643, 23.124], [1.419, 7.306, 22.649], [9.69, 8.796, 20.271], [8.297, 2.216, 20.618], [8.424, 8.556, 24.23], [5.088, 7.468, 20.517], [3.171, 9.705, 24.652], [1.419, 2.056, 22.642], [4.921, 3.304, 24.225], [10.174, 9.703, 24.655], [10.17, 7.261, 24.607], [1.004, 8.103, 20.533], [10.172, 5.894, 23.133], [1.353, 1.556, 20.198], [1.421, 3.307, 24.227], [6.674, 0.641, 23.124], [3.171, 5.895, 23.132], [6.525, 2.793, 15.578], [4.789, 2.114, 16.45], [5.371, 4.488, 14.905], [6.6, 6.071, 21.002], [6.84, 4.774, 19.007], [4.698, 7.407, 17.176], [4.891, 2.199, 20.492], [6.672, 4.453, 24.653], [3.276, 8.456, 20.501], [1.445, 10.057, 19.687], [1.26, 7.325, 18.681], [4.739, 3.752, 19.007], [10.172, 4.452, 24.655], [9.183, 2.738, 17.741], [3.171, 4.453, 24.655], [8.118, 10.266, 15.614], [8.245, 1.164, 18.899], [3.029, 8.987, 17.27], [2.956, 2.356, 16.741], [0.854, 0.39, 13.963], [3.169, 4.795, 19.432], [8.288, 1.606, 16.201], [9.827, 4.098, 14.485], [7.211, 3.582, 17.396], [8.012, 6.345, 18.846], [6.348, 6.088, 14.921], [2.144, 8.534, 14.345], [0.401, 2.388, 18.684], [6.321, 6.152, 16.822], [6.564, 3.375, 20.596], [10.195, 2.417, 13.884], [2.827, 3.202, 20.5], [2.758, 1.309, 18.299], [2.937, 6.464, 16.718], [1.579, 7.785, 16.861], [4.412, 0.009, 14.156], [4.827, 6.219, 18.871]]}, "structure_after_r2SCAN": {"cell_angstrom": [10.5, 10.5, 30.0], "elements": "O Si O O O O Si O O O Si O O Si O O Si Si Si O O Si O O O Si Si O Si O O O Si O O Si Si O O Si O Si O Si O O O O Si Si O O Si O O Si O O Si O O O O O O O Si O O O Si O O O Hf O O O O O Hf O O Hf O O Hf O O O Hf O O O Hf O O O Hf O Hf O O O O O O O O O O O Hf O O Hf Hf Hf O O Hf O O Hf Hf Hf Hf Hf Hf Hf O O O Hf Hf Hf O O O O O O Hf O Te O O Te Sr Te O Te O O Te O O O O O O O O Te Sr O", "tags": "0100100010110011011101001011001101001001100010000001001000010111011011111122122211121122122121122121112221121222221121222221212221111111211112121111111111111111111111", "positions_angstrom": [[7.891, 5.193, 6.484], [9.365, 1.726, 10.565], [6.822, 0.282, 8.213], [1.609, 0.13, 8.164], [1.818, 1.636, 10.449], [0.536, 1.276, 6.042], [8.693, 3.921, 7.148], [8.406, 7.182, 8.185], [5.507, 9.075, 12.138], [0.491, 7.145, 8.077], [8.89, 4.582, 10.274], [7.841, 1.713, 10.024], [2.058, 3.404, 5.534], [9.74, 7.282, 9.123], [9.635, 6.06, 10.264], [7.032, 8.855, 10.038], [4.563, 2.6, 8.422], [4.252, 9.117, 11.033], [3.149, 5.288, 11.612], [7.388, 4.588, 10.899], [5.439, 8.671, 7.917], [2.015, 8.092, 12.764], [3.94, 5.146, 5.395], [1.858, 6.798, 5.804], [2.935, 5.554, 10.027], [4.308, 0.776, 6.093], [6.103, 5.561, 10.993], [2.858, 9.175, 11.813], [6.03, 9.64, 9.067], [7.02, 7.79, 6.011], [8.332, 8.868, 12.251], [3.634, 1.387, 12.322], [7.302, 1.797, 8.479], [9.836, 8.653, 9.994], [4.41, 7.724, 5.649], [0.564, 7.515, 6.481], [9.747, 9.262, 11.503], [9.622, 7.086, 5.853], [4.414, 2.258, 5.345], [3.091, 2.362, 11.212], [9.752, 0.417, 11.517], [1.221, 1.483, 8.966], [6.127, 2.892, 8.52], [3.434, 6.524, 6.131], [4.774, 5.219, 11.876], [3.928, 3.719, 7.468], [5.436, 10.142, 5.736], [4.317, 1.161, 7.685], [8.194, 6.815, 6.604], [3.628, 3.622, 5.879], [8.135, 2.38, 7.195], [10.53, 10.267, 15.514], [0.884, 2.815, 6.463], [3.536, 6.479, 7.741], [10.131, 1.421, 9.176], [1.424, 10.497, 6.542], [8.848, 4.271, 8.708], [2.868, 0.084, 5.806], [5.616, 8.594, 6.3], [9.644, 3.302, 11.002], [0.703, 9.109, 6.223], [6.768, 6.849, 11.739], [2.58, 3.799, 11.894], [4.795, 10.226, 9.974], [10.112, 3.799, 6.374], [4.038, 2.718, 9.934], [4.048, 6.426, 9.247], [1.507, 2.741, 7.979], [5.548, 5.807, 9.47], [0.464, 8.619, 12.373], [6.921, 8.429, 11.592], [4.145, 7.794, 10.12], [7.409, 1.244, 20.658], [8.674, 4.36, 14.13], [10.855, 1.066, 22.786], [9.107, 10.45, 22.499], [10.778, 1.612, 20.714], [7.355, 10.128, 24.311], [9.106, 7.726, 22.307], [9.102, 2.477, 22.3], [9.177, 7.66, 20.17], [6.999, 1.751, 13.932], [7.955, 9.989, 16.879], [5.604, 8.981, 23.888], [10.951, 6.798, 20.696], [7.493, 9.03, 20.105], [2.104, 8.982, 23.892], [2.103, 5.204, 22.502], [10.892, 4.009, 15.848], [5.604, 10.451, 22.497], [9.104, 3.728, 23.886], [9.423, 4.145, 19.05], [9.105, 5.202, 22.5], [4.079, 6.286, 20.665], [7.493, 10.579, 18.812], [3.855, 2.435, 24.255], [3.859, 7.687, 24.264], [5.84, 1.206, 18.715], [7.354, 6.315, 22.791], [4.011, 1.208, 20.593], [4.109, 10.437, 18.861], [5.964, 7.994, 14.923], [5.602, 5.203, 22.5], [7.351, 7.687, 24.259], [7.353, 2.436, 24.254], [3.042, 1.488, 15.236], [2.386, 6.526, 12.398], [5.6, 7.728, 22.304], [5.77, 9.2, 18.289], [5.602, 2.477, 22.3], [10.851, 2.434, 24.258], [2.104, 10.452, 22.499], [3.854, 1.066, 22.785], [2.101, 7.73, 22.309], [10.385, 9.202, 19.909], [8.978, 2.578, 20.27], [9.106, 8.98, 23.89], [5.733, 7.89, 20.199], [3.853, 10.128, 24.312], [2.101, 2.479, 22.302], [5.603, 3.728, 23.886], [10.856, 10.127, 24.315], [10.852, 7.685, 24.268], [1.699, 8.535, 20.265], [10.854, 6.318, 22.794], [2.033, 1.98, 19.864], [2.102, 3.73, 23.888], [7.356, 1.065, 22.784], [3.853, 6.318, 22.792], [7.189, 3.225, 15.142], [5.387, 2.521, 15.973], [6.186, 5.043, 14.585], [7.262, 6.479, 20.602], [7.612, 5.166, 18.646], [5.222, 7.835, 16.877], [5.548, 2.659, 20.147], [7.353, 4.876, 24.313], [3.97, 8.939, 20.237], [2.12, 10.484, 19.34], [2.071, 7.675, 18.492], [5.422, 4.265, 18.692], [10.853, 4.875, 24.316], [9.858, 3.062, 17.372], [3.852, 4.876, 24.315], [8.747, 10.627, 15.286], [8.932, 1.531, 18.525], [3.594, 9.378, 16.93], [3.576, 2.79, 16.417], [1.519, 0.53, 13.71], [3.802, 5.24, 19.111], [8.819, 1.949, 15.843], [10.537, 4.141, 14.005], [7.966, 4.034, 16.969], [8.827, 6.705, 18.5], [7.229, 6.538, 14.918], [2.314, 8.547, 14.246], [1.087, 2.783, 18.323], [6.858, 6.501, 16.768], [7.266, 3.754, 20.226], [10.646, 2.39, 13.531], [3.533, 3.624, 20.173], [3.469, 1.767, 17.977], [3.489, 6.874, 16.342], [2.124, 8.141, 16.65], [5.076, 0.528, 14.042], [5.209, 6.736, 18.565]]}, "run_times": ["melt and quench of 2 cells with the learned potential PET-MAD, 64 runs (166 atoms): 2,461 to 4,590 s each on 4 vCPUs (AMD EPYC, Intel Xeon).", "r²SCAN relaxation, 128 runs (166 atoms): 135 to 1,340 s each on 16 vCPUs (AMD EPYC, Intel Xeon).", "HSE06 single point, 3 runs (166 atoms): 553 to 999 s each on 16 vCPUs (AMD EPYC, Intel Xeon)."]}